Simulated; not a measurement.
{"subject": "A step of wet etching: the Si–N bond of Si(NH₂)₃–NHSi(OH)₃, attacked in water by H₃O⁺ (hydrolysis), with 3 further water molecules", "context": "The cluster is a free molecule that stands for one site of silicon nitride, with no lattice to hold it. The etchant is met in acid baths. Clusters and etchants are crossed systematically, so this needn't be a workable etch, and one step's rate isn't a film's etch rate.", "cluster_smiles": "N[Si:1](N)(N)[NH:2][Si](O)(O)O", "etchant_smiles": "[OH3+:3]", "numbered_atoms": "1 is the centre, 2 leaves it, and 3 or an atom like it attacks. Protons on N, O, S and halogens are free to move, so the names are of the starting forms.", "total_charge": 1, "method": {"search": "A learned potential (OrbMol-v2), with a correction for the solvent that we fitted to DFT, searched at random for the complexes, intermediates and saddles, with protons passing directly or by way of the other molecules. It kept only paths on which the named etchant breaks the named bond, though a water may bind the centre too, and which leave the cluster's other bonds whole. So an attack by another of the molecules, on another bond or on a capping group may be faster. Most of that search ran on a quicker network that we taught to copy the potential, which then refined the lowest. All structures are closed shells, so no path by way of radicals, or of the solid's own electrons and holes, was searched.", "structures_and_vibrations": "B3LYP-D4 in PySCF, in a C-PCM continuum of water with SMD's radii (but at least 2 Å for metals), then converged the lowest candidates, followed each saddle downhill to both its ends by relaxations in short steps, and gave the vibrations, by differences of its forces. Its basis is def2-SVP on H to F, and def2-TZVP on heavier atoms without the main groups' f functions, with diffuse functions on N, chalcogens and halogens. Every structure, vibration and energy here is from DFT or beyond. ", "energies": "Final energies are single points by PySCF, in the def2-TZVPD basis with density fitting, in SMD's continuum of water at 25 °C, with SMD18's radii for Br and I and at least 2 Å for each metal. Elements past Kr have def2's scalar-relativistic core potentials, and there is no other relativity, no spin–orbit coupling and no counterpoise correction. The second continuum is C-PCM, with 1.2 times the van der Waals radii (1.32 Å for H, and at least 2.4 Å for metals) and no surface tensions. The values in a vacuum are on the same structures. There most ions with two or more negative charges don't bind their last electrons, which only the basis holds in. CCSD(T) is a composite estimate of its basis limit in a vacuum, with ωB97M-V's solvation energy added: Hartree–Fock in quadruple zeta, MP2's correlation extrapolated from triple and quadruple zeta (both by PySCF), and Psi4's DLPNO-CCSD(T) less its local MP2 in triple zeta, with its normal cut-offs, but for a tight one on pairs and looser ones on triples. The bases are jun-cc-pV(n+d)Z for H, B to F and Al to Cl, cc-pwCVnZ for the d block, and aug-cc-pwCVnZ less its highest diffuse shell for the heavier p block, with core potentials from Cu on. The d block's outer cores and the heavier p block's d shells are correlated, and other cores are frozen. On 14 small reactions of ours, the local approximation was 0.014 eV (0.6% of their mean size) from canonical CCSD(T) on average, and at most 0.04 eV (3%), and bound every complex a little too weakly.", "charges_and_bond_orders": "Charges, Wiberg's bond orders (both in intrinsic atomic orbitals) and frontier levels are ωB97M-V's in SMD. Atoms are numbered by their lines in that point's own structure, and angles are in degrees.", "free_energies": "A free energy adds to each method's energy the zero-point and thermal terms of a rigid rotor and harmonic oscillator, with Grimme's free-rotor entropy for soft modes, at 1 mol/L. Each state is the lowest arrangement that was found for it, with no symmetry number or entropy of conformers, so values are for one bond. Changes of conformer and of hydrogen bonds, the moves of protons away from an intermediate's centre or within the reactants' and products' complexes, and a metal's uptake of water are all taken to be fast.", "barriers_and_rates": "The barrier is the largest rise in free energy along the path, from the separate reactants, their complex, or any intermediate that is reached before that rise's top. B3LYP-D4, with estimated thermal terms, judges which minima off the path are so reached. But where such a minimum seemed deep enough to raise the barrier, and its way in lay within about 30 kJ/mol of that top, ωB97M-V at 25 °C settles it for all methods. Every method's barrier is along the path that is lowest by ωB97M-V, which needn't be its own lowest. Rates are Eyring's, with no tunnelling or recrossing. The continuum is that of pure water at 25 °C at every temperature, which is a rough stand-in for a hot or concentrated bath, and its own entropy is counted in the energy. Bringing molecules together costs a gas's entropy here, so a barrier from the separate reactants probably grows too fast with temperature, by roughly 15 kJ/mol in 100 K, and these rates give no reliable activation energy."}, "known_errors": "These calculations missed their check against measurements, in every method. On 31 measured rates of molecules in water, ωB97M-V's barriers are 13 kJ/mol (17%) off on average, which is over a hundredfold in rate. It orders 49 of 53 clearly different pairs of molecules' rates rightly, but its differences are about as far off as the measured ones are large. Against 19 etch rates of Si, Ge and their compounds, each taken as one site's barrier, it's 27 kJ/mol (30%) off, and orders only 16 of 21 clear pairs rightly, so it doesn't predict selectivities. Its 22 activation energies are 30 kJ/mol (51%) too low on average. No molecule tested an oxidation, fluoride's attack on Si, or any bond of Si or Ge but Si–O, and nothing tested HfO₂, ZrO₂, a low-k film or any III–V compound but AlN. For Si–N bonds, ωB97M-V's barriers are 38 kJ/mol (40%) too low on average against six etch rates of silicon nitride, and they wrongly make it faster than silica in dilute HF. Water's own path also runs in such a bath, so a barrier above water's doesn't mean that this etchant slows the step. In our own tests, three new searches in place of the one, with an earlier and less thorough way of following them up, moved 102 barriers by 4 kJ/mol (6%) on average, 13 of them by over 10, and by at most 26. Converging and vibrating the structures again in a triple-zeta basis on every atom moved 21 smaller cases' barriers by 1.2 kJ/mol (1.4%) on average, and by at most 4. The forces leave out the grid's response. Adding it, on a finer grid, moved 34 structures' free energies by 0.3 kJ/mol on average (0.4% of a typical barrier), and by at most 3.", "separate_reactants": {"about": "The zero of every level is the cluster alone at 1 mol/L, and the etchant together with its waters at 1 mol/L, each in the continuum.", "cluster": {"centre": "Si2", "centre's_charge": 1.75, "centre's_neighbours": [{"atoms": "Si2–N5", "group": "NH(Si), which leaves", "length_ang": 1.739, "bond_order": 0.74, "charge": -1.22, "hydrogen_bonds_accepted": 0}, {"atoms": "Si2–N1", "group": "NH₂", "length_ang": 1.746, "bond_order": 0.73, "charge": -1.02, "hydrogen_bonds_accepted": 1, "angle_from_the_leaving_atom": 103}, {"atoms": "Si2–N3", "group": "NH₂", "length_ang": 1.714, "bond_order": 0.82, "charge": -1.06, "hydrogen_bonds_accepted": 0, "angle_from_the_leaving_atom": 120}, {"atoms": "Si2–N4", "group": "NH₂", "length_ang": 1.711, "bond_order": 0.84, "charge": -1.05, "hydrogen_bonds_accepted": 0, "angle_from_the_leaving_atom": 105}], "highest_filled_eV": -9.417, "lowest_empty_eV": 0.609}, "etchant_with_its_waters": {"molecules": "H₃O⁺ + 3 H₂O", "highest_filled_eV": -12.24, "imaginary_modes_counted_as_real_per_cm": ["30i"]}}, "mechanism": "associative: the centre takes a new group, and the bond breaks afterwards", "lowest_path_found": [{"point": "the reactants' complex", "molecules": "Si₂H₁₁N₄O₃⁺ + 4 H₂O", "free_energy_at_25_C_kJ_per_mol": {"ωB97M-V": -23.6, "PBE0-D3(BJ)": -25.2, "r²SCAN-D4": -23.9, "LC-ωPBE-D3(BJ)": -21.4, "ωB97M-V in C-PCM": -32.6}, "energy_without_thermal_terms_by_ωB97M-V_kJ_per_mol": -95.7, "centre": "Si2", "centre's_charge": 1.79, "centre's_neighbours": [{"atoms": "Si2–N5", "group": "NH(Si), which leaves", "length_ang": 1.699, "bond_order": 0.83, "charge": -1.21, "hydrogen_bonds_accepted": 0}, {"atoms": "Si2–N1", "group": "NH₂", "length_ang": 1.685, "bond_order": 0.89, "charge": -1.04, "hydrogen_bonds_accepted": 0, "angle_from_the_leaving_atom": 111}, {"atoms": "Si2–N3", "group": "NH₃", "length_ang": 1.854, "bond_order": 0.53, "charge": -0.79, "hydrogen_bonds_accepted": 0, "angle_from_the_leaving_atom": 104}, {"atoms": "Si2–N4", "group": "NH₂", "length_ang": 1.715, "bond_order": 0.81, "charge": -1.02, "hydrogen_bonds_accepted": 1, "angle_from_the_leaving_atom": 115}]}, {"point": "saddle 1", "what": "Between the two ends of its descents, Si2–O13 forms.", "unstable_mode_per_cm": "73i", "that_mode_mostly_changes": ["Si2–O13"], "free_energy_at_25_C_kJ_per_mol": {"ωB97M-V": -5.8, "PBE0-D3(BJ)": -5.4, "r²SCAN-D4": -6.5, "LC-ωPBE-D3(BJ)": -2.6, "ωB97M-V in C-PCM": -13.7}, "energy_without_thermal_terms_by_ωB97M-V_kJ_per_mol": -86.3, "centre": "Si2", "centre's_charge": 1.76, "centre's_neighbours": [{"atoms": "Si2–N5", "group": "NH(Si), which leaves", "length_ang": 1.715, "bond_order": 0.79, "charge": -1.21, "hydrogen_bonds_accepted": 0}, {"atoms": "Si2–N1", "group": "NH₂", "length_ang": 1.698, "bond_order": 0.87, "charge": -1.04, "hydrogen_bonds_accepted": 0, "angle_from_the_leaving_atom": 120}, {"atoms": "Si2–N3", "group": "NH₂", "length_ang": 1.731, "bond_order": 0.78, "charge": -1.0, "hydrogen_bonds_accepted": 1, "angle_from_the_leaving_atom": 115}, {"atoms": "Si2–N4", "group": "NH₃", "length_ang": 1.876, "bond_order": 0.53, "charge": -0.77, "hydrogen_bonds_accepted": 0, "angle_from_the_leaving_atom": 100}, {"atoms": "Si2–O13", "group": "OH₂", "length_ang": 2.569, "bond_order": 0.13, "charge": -0.78, "hydrogen_bonds_accepted": 0, "angle_from_the_leaving_atom": 83}]}, {"point": "intermediate 1", "what": "an adduct", "molecules": "Si₂H₁₃N₄O₄⁺ + 3 H₂O", "free_energy_at_25_C_kJ_per_mol": {"ωB97M-V": -17.7, "PBE0-D3(BJ)": -19.3, "r²SCAN-D4": -22.0, "LC-ωPBE-D3(BJ)": -18.0, "ωB97M-V in C-PCM": -25.5}, "energy_without_thermal_terms_by_ωB97M-V_kJ_per_mol": -105.3, "centre": "Si2", "centre's_charge": 1.73, "centre's_neighbours": [{"atoms": "Si2–N5", "group": "NH(Si), which leaves", "length_ang": 1.738, "bond_order": 0.74, "charge": -1.21, "hydrogen_bonds_accepted": 0}, {"atoms": "Si2–N1", "group": "NH₂", "length_ang": 1.712, "bond_order": 0.84, "charge": -1.04, "hydrogen_bonds_accepted": 0, "angle_from_the_leaving_atom": 122}, {"atoms": "Si2–N3", "group": "NH₂", "length_ang": 1.757, "bond_order": 0.73, "charge": -1.0, "hydrogen_bonds_accepted": 1, "angle_from_the_leaving_atom": 116}, {"atoms": "Si2–N4", "group": "NH₃", "length_ang": 1.954, "bond_order": 0.46, "charge": -0.76, "hydrogen_bonds_accepted": 0, "angle_from_the_leaving_atom": 94}, {"atoms": "Si2–O13", "group": "OH₂", "length_ang": 1.954, "bond_order": 0.37, "charge": -0.7, "hydrogen_bonds_accepted": 0, "angle_from_the_leaving_atom": 87}]}, {"point": "saddle 2", "what": "Between the two ends of its descents, H30 moves from O13 to O11.", "unstable_mode_per_cm": "425i", "that_mode_mostly_changes": ["O13–H30", "O11–H30"], "free_energy_at_25_C_kJ_per_mol": {"ωB97M-V": -9.4, "PBE0-D3(BJ)": -14.9, "r²SCAN-D4": -22.0, "LC-ωPBE-D3(BJ)": -12.9, "ωB97M-V in C-PCM": -15.9}, "energy_without_thermal_terms_by_ωB97M-V_kJ_per_mol": -92.1, "note": "By ωB97M-V, with the thermal terms, it lies under a neighbouring minimum, and so is no barrier from that side.", "centre": "Si2", "centre's_charge": 1.73, "centre's_neighbours": [{"atoms": "Si2–N5", "group": "NH(Si), which leaves", "length_ang": 1.751, "bond_order": 0.71, "charge": -1.21, "hydrogen_bonds_accepted": 0}, {"atoms": "Si2–N1", "group": "NH₂", "length_ang": 1.718, "bond_order": 0.83, "charge": -1.04, "hydrogen_bonds_accepted": 0, "angle_from_the_leaving_atom": 121}, {"atoms": "Si2–N3", "group": "NH₂", "length_ang": 1.767, "bond_order": 0.72, "charge": -1.0, "hydrogen_bonds_accepted": 1, "angle_from_the_leaving_atom": 117}, {"atoms": "Si2–N4", "group": "NH₃", "length_ang": 2.022, "bond_order": 0.41, "charge": -0.76, "hydrogen_bonds_accepted": 0, "angle_from_the_leaving_atom": 90}, {"atoms": "Si2–O13", "group": "OH", "length_ang": 1.825, "bond_order": 0.48, "charge": -0.8, "hydrogen_bonds_accepted": 1, "angle_from_the_leaving_atom": 89}], "other_changing_bonds": [{"atoms": "O11–H30", "length_ang": 1.153, "bond_order": 0.48}, {"atoms": "O13–H30", "length_ang": 1.278, "bond_order": 0.36}]}, {"point": "intermediate 2", "what": "an adduct", "molecules": "Si₂H₁₂N₄O₄ + H₃O⁺ + 2 H₂O", "free_energy_at_25_C_kJ_per_mol": {"ωB97M-V": -4.0, "PBE0-D3(BJ)": -9.3, "r²SCAN-D4": -16.1, "LC-ωPBE-D3(BJ)": -6.6, "ωB97M-V in C-PCM": -9.7}, "energy_without_thermal_terms_by_ωB97M-V_kJ_per_mol": -92.1, "centre": "Si2", "centre's_charge": 1.73, "centre's_neighbours": [{"atoms": "Si2–N5", "group": "NH(Si), which leaves", "length_ang": 1.754, "bond_order": 0.7, "charge": -1.21, "hydrogen_bonds_accepted": 0}, {"atoms": "Si2–N1", "group": "NH₂", "length_ang": 1.721, "bond_order": 0.83, "charge": -1.04, "hydrogen_bonds_accepted": 0, "angle_from_the_leaving_atom": 122}, {"atoms": "Si2–N3", "group": "NH₂", "length_ang": 1.772, "bond_order": 0.71, "charge": -0.99, "hydrogen_bonds_accepted": 1, "angle_from_the_leaving_atom": 117}, {"atoms": "Si2–N4", "group": "NH₃", "length_ang": 2.044, "bond_order": 0.39, "charge": -0.76, "hydrogen_bonds_accepted": 0, "angle_from_the_leaving_atom": 89}, {"atoms": "Si2–O13", "group": "OH", "length_ang": 1.795, "bond_order": 0.52, "charge": -0.85, "hydrogen_bonds_accepted": 1, "angle_from_the_leaving_atom": 90}]}, {"point": "saddle 3", "what": "Between the two ends of its descents, H25 moves from O10 to N3 and H27 moves from O11 to O10.", "unstable_mode_per_cm": "1081i", "that_mode_mostly_changes": ["N3–H25", "O10–H25"], "free_energy_at_25_C_kJ_per_mol": {"ωB97M-V": 2.2, "PBE0-D3(BJ)": -9.9, "r²SCAN-D4": -19.8, "LC-ωPBE-D3(BJ)": -5.2, "ωB97M-V in C-PCM": -5.2}, "energy_without_thermal_terms_by_ωB97M-V_kJ_per_mol": -76.9, "centre": "Si2", "centre's_charge": 1.74, "centre's_neighbours": [{"atoms": "Si2–N5", "group": "NH(Si), which leaves", "length_ang": 1.746, "bond_order": 0.73, "charge": -1.21, "hydrogen_bonds_accepted": 0}, {"atoms": "Si2–N1", "group": "NH₂", "length_ang": 1.713, "bond_order": 0.85, "charge": -1.03, "hydrogen_bonds_accepted": 0, "angle_from_the_leaving_atom": 125}, {"atoms": "Si2–N3", "group": "NH₂", "length_ang": 1.818, "bond_order": 0.61, "charge": -0.9, "hydrogen_bonds_accepted": 1, "angle_from_the_leaving_atom": 115}, {"atoms": "Si2–N4", "group": "NH₃", "length_ang": 2.046, "bond_order": 0.39, "charge": -0.77, "hydrogen_bonds_accepted": 0, "angle_from_the_leaving_atom": 89}, {"atoms": "Si2–O13", "group": "OH", "length_ang": 1.769, "bond_order": 0.56, "charge": -0.88, "hydrogen_bonds_accepted": 1, "angle_from_the_leaving_atom": 91}], "other_changing_bonds": [{"atoms": "N3–H25", "length_ang": 1.309, "bond_order": 0.42}, {"atoms": "O10–H25", "length_ang": 1.21, "bond_order": 0.44}, {"atoms": "O10–H27", "length_ang": 1.41, "bond_order": 0.27}, {"atoms": "O11–H27", "length_ang": 1.078, "bond_order": 0.57}]}, {"point": "intermediate 3", "what": "an adduct", "molecules": "Si₂H₁₃N₄O₄⁺ + 3 H₂O", "free_energy_at_25_C_kJ_per_mol": {"ωB97M-V": -80.9, "PBE0-D3(BJ)": -82.6, "r²SCAN-D4": -86.4, "LC-ωPBE-D3(BJ)": -83.0, "ωB97M-V in C-PCM": -87.6}, "energy_without_thermal_terms_by_ωB97M-V_kJ_per_mol": -174.1, "centre": "Si2", "centre's_charge": 1.75, "centre's_neighbours": [{"atoms": "Si2–N5", "group": "NH(Si), which leaves", "length_ang": 1.736, "bond_order": 0.75, "charge": -1.21, "hydrogen_bonds_accepted": 0}, {"atoms": "Si2–N1", "group": "NH₃", "length_ang": 1.971, "bond_order": 0.44, "charge": -0.76, "hydrogen_bonds_accepted": 0, "angle_from_the_leaving_atom": 92}, {"atoms": "Si2–N3", "group": "NH₃", "length_ang": 1.972, "bond_order": 0.46, "charge": -0.77, "hydrogen_bonds_accepted": 0, "angle_from_the_leaving_atom": 90}, {"atoms": "Si2–N4", "group": "NH₂", "length_ang": 1.747, "bond_order": 0.76, "charge": -1.01, "hydrogen_bonds_accepted": 1, "angle_from_the_leaving_atom": 121}, {"atoms": "Si2–O11", "group": "OH", "length_ang": 1.669, "bond_order": 0.72, "charge": -0.91, "hydrogen_bonds_accepted": 0, "angle_from_the_leaving_atom": 119}]}, {"point": "saddle 4", "what": "Between the two ends of its descents, H21 moves from O7 to O13, H25 moves from O10 to N5 and H32 moves from O13 to O10.", "unstable_mode_per_cm": "464i", "that_mode_mostly_changes": ["O13–H32", "O10–H32"], "free_energy_at_25_C_kJ_per_mol": {"ωB97M-V": -10.7, "PBE0-D3(BJ)": -20.4, "r²SCAN-D4": -32.4, "LC-ωPBE-D3(BJ)": -20.1, "ωB97M-V in C-PCM": -3.9}, "energy_without_thermal_terms_by_ωB97M-V_kJ_per_mol": -96.7, "centre": "Si2", "centre's_charge": 1.74, "centre's_neighbours": [{"atoms": "Si2–N5", "group": "NH(Si), which leaves", "length_ang": 1.782, "bond_order": 0.67, "charge": -1.17, "hydrogen_bonds_accepted": 1}, {"atoms": "Si2–N1", "group": "NH₃", "length_ang": 1.972, "bond_order": 0.45, "charge": -0.76, "hydrogen_bonds_accepted": 0, "angle_from_the_leaving_atom": 91}, {"atoms": "Si2–N3", "group": "NH₃", "length_ang": 1.977, "bond_order": 0.44, "charge": -0.76, "hydrogen_bonds_accepted": 0, "angle_from_the_leaving_atom": 92}, {"atoms": "Si2–N4", "group": "NH₂", "length_ang": 1.705, "bond_order": 0.87, "charge": -1.03, "hydrogen_bonds_accepted": 0, "angle_from_the_leaving_atom": 121}, {"atoms": "Si2–O12", "group": "OH", "length_ang": 1.665, "bond_order": 0.72, "charge": -0.93, "hydrogen_bonds_accepted": 0, "angle_from_the_leaving_atom": 113}], "other_changing_bonds": [{"atoms": "N5–H25", "length_ang": 1.597, "bond_order": 0.21}, {"atoms": "O7–H21", "length_ang": 1.512, "bond_order": 0.2}, {"atoms": "O10–H25", "length_ang": 1.054, "bond_order": 0.62}, {"atoms": "O10–H32", "length_ang": 1.142, "bond_order": 0.49}, {"atoms": "O13–H21", "length_ang": 1.04, "bond_order": 0.64}, {"atoms": "O13–H32", "length_ang": 1.299, "bond_order": 0.35}]}, {"point": "intermediate 4", "what": "an adduct", "molecules": "Si₂H₁₃N₄O₄⁺ + 3 H₂O", "free_energy_at_25_C_kJ_per_mol": {"ωB97M-V": -50.0, "PBE0-D3(BJ)": -51.6, "r²SCAN-D4": -59.9, "LC-ωPBE-D3(BJ)": -55.5, "ωB97M-V in C-PCM": -50.0}, "energy_without_thermal_terms_by_ωB97M-V_kJ_per_mol": -146.6, "centre": "Si2", "centre's_charge": 1.75, "centre's_neighbours": [{"atoms": "Si2–N5", "group": "NH₂(Si), which leaves", "length_ang": 1.857, "bond_order": 0.55, "charge": -0.98, "hydrogen_bonds_accepted": 0}, {"atoms": "Si2–N1", "group": "NH₃", "length_ang": 1.949, "bond_order": 0.47, "charge": -0.76, "hydrogen_bonds_accepted": 0, "angle_from_the_leaving_atom": 88}, {"atoms": "Si2–N3", "group": "NH₃", "length_ang": 1.954, "bond_order": 0.46, "charge": -0.76, "hydrogen_bonds_accepted": 0, "angle_from_the_leaving_atom": 90}, {"atoms": "Si2–N4", "group": "NH₂", "length_ang": 1.694, "bond_order": 0.9, "charge": -1.02, "hydrogen_bonds_accepted": 0, "angle_from_the_leaving_atom": 119}, {"atoms": "Si2–O12", "group": "OH", "length_ang": 1.646, "bond_order": 0.76, "charge": -0.92, "hydrogen_bonds_accepted": 0, "angle_from_the_leaving_atom": 111}]}, {"point": "saddle 5", "what": "Between the two ends of its descents, H15 moves from N1 to O9.", "unstable_mode_per_cm": "943i", "that_mode_mostly_changes": ["N1–H15", "O9–H15"], "free_energy_at_25_C_kJ_per_mol": {"ωB97M-V": -39.5, "PBE0-D3(BJ)": -47.1, "r²SCAN-D4": -54.7, "LC-ωPBE-D3(BJ)": -45.2, "ωB97M-V in C-PCM": -46.8}, "energy_without_thermal_terms_by_ωB97M-V_kJ_per_mol": -121.6, "centre": "Si2", "centre's_charge": 1.75, "centre's_neighbours": [{"atoms": "Si2–N5", "group": "NH₂(Si), which leaves", "length_ang": 1.957, "bond_order": 0.47, "charge": -0.97, "hydrogen_bonds_accepted": 0}, {"atoms": "Si2–N1", "group": "NH₂", "length_ang": 1.803, "bond_order": 0.63, "charge": -0.91, "hydrogen_bonds_accepted": 1, "angle_from_the_leaving_atom": 89}, {"atoms": "Si2–N3", "group": "NH₃", "length_ang": 1.981, "bond_order": 0.45, "charge": -0.77, "hydrogen_bonds_accepted": 0, "angle_from_the_leaving_atom": 179}, {"atoms": "Si2–N4", "group": "NH₂", "length_ang": 1.699, "bond_order": 0.88, "charge": -1.03, "hydrogen_bonds_accepted": 0, "angle_from_the_leaving_atom": 91}, {"atoms": "Si2–O12", "group": "OH", "length_ang": 1.669, "bond_order": 0.71, "charge": -0.89, "hydrogen_bonds_accepted": 1, "angle_from_the_leaving_atom": 88}], "other_changing_bonds": [{"atoms": "N1–H15", "length_ang": 1.32, "bond_order": 0.4}, {"atoms": "O9–H15", "length_ang": 1.194, "bond_order": 0.44}]}, {"point": "intermediate 5", "what": "an adduct", "molecules": "Si₂H₁₃N₄O₄⁺ + 3 H₂O", "free_energy_at_25_C_kJ_per_mol": {"ωB97M-V": -45.9, "PBE0-D3(BJ)": -50.2, "r²SCAN-D4": -56.9, "LC-ωPBE-D3(BJ)": -48.0, "ωB97M-V in C-PCM": -52.5}, "energy_without_thermal_terms_by_ωB97M-V_kJ_per_mol": -138.9, "centre": "Si2", "centre's_charge": 1.74, "centre's_neighbours": [{"atoms": "Si2–N5", "group": "NH₂(Si), which leaves", "length_ang": 2.04, "bond_order": 0.41, "charge": -0.96, "hydrogen_bonds_accepted": 0}, {"atoms": "Si2–N1", "group": "NH₂", "length_ang": 1.75, "bond_order": 0.74, "charge": -1.0, "hydrogen_bonds_accepted": 1, "angle_from_the_leaving_atom": 90}, {"atoms": "Si2–N3", "group": "NH₂", "length_ang": 1.71, "bond_order": 0.85, "charge": -1.04, "hydrogen_bonds_accepted": 0, "angle_from_the_leaving_atom": 90}, {"atoms": "Si2–N4", "group": "NH₃", "length_ang": 1.957, "bond_order": 0.45, "charge": -0.76, "hydrogen_bonds_accepted": 0, "angle_from_the_leaving_atom": 178}, {"atoms": "Si2–O11", "group": "OH", "length_ang": 1.671, "bond_order": 0.7, "charge": -0.89, "hydrogen_bonds_accepted": 1, "angle_from_the_leaving_atom": 91}]}, {"point": "saddle 6", "what": "Between the two ends of its descents, Si2–N5 breaks.", "unstable_mode_per_cm": "101i", "that_mode_mostly_changes": ["Si2–N5"], "free_energy_at_25_C_kJ_per_mol": {"ωB97M-V": -30.3, "PBE0-D3(BJ)": -31.6, "r²SCAN-D4": -38.2, "LC-ωPBE-D3(BJ)": -27.3, "ωB97M-V in C-PCM": -37.9}, "energy_without_thermal_terms_by_ωB97M-V_kJ_per_mol": -116.2, "centre": "Si2", "centre's_charge": 1.79, "centre's_neighbours": [{"atoms": "Si2–N5", "group": "NH₂(Si), which leaves", "length_ang": 2.652, "bond_order": 0.15, "charge": -1.02, "hydrogen_bonds_accepted": 0}, {"atoms": "Si2–N1", "group": "NH₂", "length_ang": 1.724, "bond_order": 0.79, "charge": -1.01, "hydrogen_bonds_accepted": 1, "angle_from_the_leaving_atom": 81}, {"atoms": "Si2–N3", "group": "NH₂", "length_ang": 1.697, "bond_order": 0.86, "charge": -1.04, "hydrogen_bonds_accepted": 0, "angle_from_the_leaving_atom": 85}, {"atoms": "Si2–N4", "group": "NH₃", "length_ang": 1.878, "bond_order": 0.53, "charge": -0.77, "hydrogen_bonds_accepted": 0, "angle_from_the_leaving_atom": 176}, {"atoms": "Si2–O11", "group": "OH", "length_ang": 1.638, "bond_order": 0.77, "charge": -0.89, "hydrogen_bonds_accepted": 1, "angle_from_the_leaving_atom": 84}]}, {"point": "the products' complex", "molecules": "SiH₁₂N₃O₃⁺ + SiH₅NO₃ + H₂O", "free_energy_at_25_C_kJ_per_mol": {"ωB97M-V": -133.6, "PBE0-D3(BJ)": -126.4, "r²SCAN-D4": -138.9, "LC-ωPBE-D3(BJ)": -135.2, "ωB97M-V in C-PCM": -140.8}, "energy_without_thermal_terms_by_ωB97M-V_kJ_per_mol": -225.5, "centre": "Si2", "centre's_charge": 1.77, "centre's_neighbours": [{"atoms": "Si2–N5", "group": "NH₂(Si), which leaves", "length_ang": 4.187, "bond_order": 0, "charge": -1.05, "hydrogen_bonds_accepted": 1}, {"atoms": "Si2–N1", "group": "NH₃", "length_ang": 1.968, "bond_order": 0.45, "charge": -0.76, "hydrogen_bonds_accepted": 0}, {"atoms": "Si2–N3", "group": "NH₃", "length_ang": 1.99, "bond_order": 0.43, "charge": -0.76, "hydrogen_bonds_accepted": 0}, {"atoms": "Si2–N4", "group": "NH₃", "length_ang": 1.994, "bond_order": 0.43, "charge": -0.76, "hydrogen_bonds_accepted": 0}, {"atoms": "Si2–O10", "group": "OH", "length_ang": 1.732, "bond_order": 0.62, "charge": -0.95, "hydrogen_bonds_accepted": 0}, {"atoms": "Si2–O12", "group": "OH", "length_ang": 1.747, "bond_order": 0.58, "charge": -0.89, "hydrogen_bonds_accepted": 1}, {"atoms": "Si2–O13", "group": "OH", "length_ang": 1.714, "bond_order": 0.64, "charge": -0.96, "hydrogen_bonds_accepted": 0}]}], "net_reaction": {"about": "That bond's reaction with the neutral reagent, between separate molecules in the continuum with no explicit water, each at 1 mol/L but for water, which is pure. Against eight measured equilibria, ωB97M-V's net reactions are 28 kJ/mol (109%) too favourable for the four in which HF replaces a borate's OH, and 6 (47%) off on average for the rest.", "smiles": "N[Si](N)(N)N[Si](O)(O)O + O >> N[Si](N)(N)O + N[Si](O)(O)O", "free_energy_at_25_C_kJ_per_mol": {"ωB97M-V": -39.5, "PBE0-D3(BJ)": -31.8, "r²SCAN-D4": -38.0, "LC-ωPBE-D3(BJ)": -33.9, "CCSD(T)": -38.3, "ωB97M-V in C-PCM": -43.8}, "energy_without_thermal_terms_by_ωB97M-V_kJ_per_mol": -14.7}, "other_saddles_or_held_points": {"about": "These are the structures' own B3LYP-D4 energies, with no thermal terms, above the reactants' complex. None is on the paths above.", "list": [{"between": ["an adduct", "an adduct"], "is_a_saddle": true, "energy_kJ_per_mol": -25.3, "changing_bonds_ang": ["N–H 1.20", "O–H 1.34"]}, {"between": ["intermediate 3", "an adduct"], "is_a_saddle": true, "energy_kJ_per_mol": -23.0, "changing_bonds_ang": ["N–H 1.09", "O–H 1.15", "O–H 1.28", "O–H 1.58"]}, {"between": ["the products' complex", "an adduct"], "is_a_saddle": true, "energy_kJ_per_mol": -21.4, "changing_bonds_ang": ["Si–N 3.18"]}, {"between": ["intermediate 4", "an adduct"], "is_a_saddle": true, "energy_kJ_per_mol": 0.4, "changing_bonds_ang": ["O–H 1.20", "O–H 1.22", "O–H 1.18", "O–H 1.24"]}, {"between": ["an adduct", "an adduct"], "is_a_saddle": true, "energy_kJ_per_mol": 11.5, "changing_bonds_ang": ["Si–O 2.55"]}, {"between": ["intermediate 3", "an adduct"], "is_a_saddle": true, "energy_kJ_per_mol": 20.3, "changing_bonds_ang": ["N–H 1.08", "O–H 1.16", "O–H 1.05", "O–H 1.28", "O–H 1.47"]}, {"between": ["intermediate 5", "intermediate 2"], "is_a_saddle": true, "energy_kJ_per_mol": 27.3, "changing_bonds_ang": ["N–H 1.40", "O–H 1.15"]}]}, "starts_in_the_search": 10398, "series": ["Si(NH₂)₃ bound to N, in which what changes is the group that leaves", "Si(NH₂)₃–NHSi(OH)₃ with each etchant"], "structures_ang": {"the separate cluster": ["N 1.763 0.544 -0.023", "Si 0.599 -0.499 -0.801", "N 1.104 -2.065 -0.318", "N 0.440 -0.569 -2.503", "N -0.921 0.136 -0.244", "Si -1.335 0.807 1.272", "O -2.406 -0.082 2.153", "O -2.198 2.204 1.144", "O 0.063 1.005 2.107", "H 2.720 0.196 0.034", "H 1.791 1.512 -0.347", "H 1.429 -2.224 0.634", "H 0.610 -2.883 -0.667", "H 1.165 -1.007 -3.067", "H -0.014 0.184 -3.014", "H -1.711 -0.051 -0.864", "H -2.151 -0.990 2.373", "H -1.815 2.913 0.607", "H 0.865 0.871 1.525"], "the reactants' complex": ["N 0.080 -2.748 -1.205", "Si 0.032 -1.091 -0.904", "N -1.385 -0.323 -1.821", "N 1.367 -0.211 -1.523", "N -0.329 -0.782 0.727", "Si -1.099 0.547 1.517", "O -2.608 0.176 2.025", "O -1.216 1.762 0.421", "O -0.282 0.964 2.870", "O 1.257 2.403 -0.492", "O -3.704 -1.035 -0.232", "O 3.311 -0.729 0.767", "O 2.235 1.587 1.943", "H 0.588 -3.139 -1.995", "H -0.603 -3.400 -0.824", "H -2.293 -0.655 -1.432", "H -1.379 -0.539 -2.826", "H 1.526 -0.229 -2.533", "H 2.247 -0.412 -1.033", "H -0.052 -1.539 1.355", "H -3.151 -0.269 1.334", "H -1.397 0.702 -1.729", "H 0.660 1.214 2.706", "H 1.347 1.552 -1.003", "H 1.497 3.122 -1.096", "H -0.375 2.150 0.072", "H -3.828 -1.992 -0.125", "H -4.564 -0.707 -0.539", "H 4.278 -0.692 0.816", "H 3.004 0.079 1.236", "H 2.825 2.186 2.425", "H 2.011 2.049 1.099"], "saddle 1": ["N -1.586 1.813 2.198", "Si -1.065 0.785 0.951", "N -1.055 -0.923 1.233", "N -2.608 0.843 -0.115", "N 0.098 1.332 -0.184", "Si 0.302 1.084 -1.868", "O -0.875 0.053 -2.374", "O 1.803 0.552 -2.241", "O 0.093 2.517 -2.637", "O -0.491 -2.309 -1.106", "O 2.190 -1.888 -1.088", "O 2.869 -0.975 1.415", "O 0.978 0.649 2.503", "H -2.138 2.642 1.982", "H -1.017 1.955 3.027", "H -1.924 -1.295 1.624", "H -0.288 -1.264 1.813", "H -2.422 0.431 -1.043", "H -3.403 0.336 0.293", "H 0.865 1.846 0.252", "H -0.797 -0.890 -2.080", "H 2.060 -0.330 -1.871", "H 0.310 2.575 -3.580", "H 1.680 0.067 2.112", "H -0.995 -3.130 -1.209", "H -0.764 -1.906 -0.230", "H 1.261 -2.227 -1.121", "H 2.744 -2.560 -1.513", "H 3.070 -1.739 1.975", "H 2.630 -1.355 0.535", "H 1.408 1.507 2.633", "H -2.932 1.803 -0.285"], "intermediate 1": ["N -1.192 2.687 1.366", "Si -0.757 1.164 0.717", "N -1.349 -0.343 1.400", "N -2.266 1.208 -0.523", "N 0.420 1.018 -0.553", "Si 0.474 0.275 -2.086", "O 1.891 -0.524 -2.304", "O 0.384 1.416 -3.266", "O -0.829 -0.714 -2.265", "O -0.667 -2.471 -0.199", "O 2.029 -2.363 -0.264", "O 2.521 -0.692 1.827", "O 0.733 1.149 1.982", "H -0.591 3.215 1.991", "H -1.945 3.258 0.993", "H -2.364 -0.446 1.440", "H -0.980 -0.591 2.317", "H -2.250 0.404 -1.165", "H -3.177 1.202 -0.051", "H 1.329 1.397 -0.283", "H 2.078 -1.230 -1.638", "H 0.495 1.140 -4.188", "H -0.867 -1.483 -1.644", "H 1.434 0.407 1.909", "H -1.230 -3.237 -0.014", "H -0.939 -1.745 0.449", "H 1.064 -2.583 -0.198", "H 2.502 -3.208 -0.307", "H 3.394 -0.296 1.681", "H 2.383 -1.315 1.067", "H 0.520 1.256 2.924", "H -2.249 2.046 -1.112"], "saddle 2": ["N -0.518 2.488 1.895", "Si -0.510 0.980 1.072", "N -1.391 -0.421 1.688", "N -2.208 1.530 0.123", "N 0.291 0.793 -0.474", "Si -0.152 0.239 -2.013", "O 1.298 -0.151 -2.715", "O -0.977 1.300 -2.966", "O -1.204 -1.014 -1.964", "O -0.504 -2.522 0.203", "O 1.884 -1.679 1.080", "O 3.293 -1.111 -1.057", "O 1.025 0.441 1.899", "H -1.170 3.243 1.703", "H 0.297 2.815 2.406", "H -2.409 -0.380 1.706", "H -1.078 -0.746 2.604", "H -2.630 0.782 -0.437", "H -2.932 1.826 0.785", "H 1.302 0.892 -0.381", "H 1.324 -0.368 -3.659", "H -0.571 2.162 -3.136", "H -1.006 -1.700 -1.282", "H 3.740 -1.880 -1.443", "H -0.940 -1.816 0.786", "H -0.896 -3.372 0.452", "H 1.070 -2.152 0.740", "H 2.452 -1.484 0.266", "H 2.639 -0.818 -1.734", "H 1.503 -0.674 1.497", "H 1.033 0.478 2.868", "H -2.055 2.319 -0.512"], "intermediate 2": ["N -0.555 2.506 1.896", "Si -0.488 0.986 1.091", "N -1.377 -0.420 1.700", "N -2.208 1.506 0.117", "N 0.304 0.806 -0.463", "Si -0.141 0.257 -2.003", "O 1.307 -0.142 -2.706", "O -0.959 1.322 -2.957", "O -1.200 -0.991 -1.960", "O -0.487 -2.497 0.215", "O 1.877 -1.705 1.043", "O 3.267 -1.147 -1.054", "O 1.025 0.478 1.910", "H -1.216 3.245 1.677", "H 0.246 2.858 2.413", "H -2.395 -0.377 1.720", "H -1.065 -0.742 2.617", "H -2.611 0.749 -0.444", "H -2.941 1.791 0.774", "H 1.316 0.885 -0.366", "H 1.330 -0.363 -3.649", "H -0.551 2.184 -3.123", "H -1.004 -1.678 -1.280", "H 3.699 -1.925 -1.442", "H -0.930 -1.790 0.801", "H -0.860 -3.353 0.473", "H 1.036 -2.155 0.706", "H 2.450 -1.503 0.217", "H 2.623 -0.832 -1.732", "H 1.554 -0.773 1.452", "H 1.021 0.522 2.878", "H -2.065 2.297 -0.518"], "saddle 3": ["N -0.628 2.483 1.939", "Si -0.453 1.015 1.074", "N -1.333 -0.473 1.638", "N -2.182 1.496 0.090", "N 0.337 0.848 -0.473", "Si -0.117 0.264 -2.003", "O 1.331 -0.102 -2.720", "O -0.975 1.301 -2.951", "O -1.136 -1.010 -1.912", "O -0.431 -2.381 0.275", "O 1.850 -1.758 1.010", "O 3.258 -1.259 -1.119", "O 1.028 0.523 1.906", "H -1.350 3.179 1.781", "H 0.105 2.826 2.552", "H -2.354 -0.448 1.598", "H -1.088 -0.708 2.604", "H -2.553 0.750 -0.507", "H -2.936 1.733 0.743", "H 1.351 0.896 -0.370", "H 1.348 -0.328 -3.663", "H -0.588 2.169 -3.137", "H -0.926 -1.656 -1.183", "H 3.615 -2.060 -1.533", "H -0.932 -1.512 0.950", "H -0.772 -3.243 0.558", "H 0.903 -2.141 0.666", "H 2.422 -1.580 0.187", "H 2.623 -0.882 -1.774", "H 1.615 -0.846 1.418", "H 1.021 0.592 2.872", "H -2.054 2.313 -0.514"], "intermediate 3": ["N 1.114 1.326 2.143", "Si 1.151 1.163 0.179", "N 1.245 0.990 -1.784", "N 2.158 -0.256 0.335", "N -0.578 1.022 0.112", "Si -1.762 0.405 1.182", "O -2.139 1.532 2.322", "O -1.166 -0.876 2.023", "O -3.125 0.067 0.349", "O -0.187 -1.569 -2.238", "O 1.827 2.689 0.163", "O 0.367 -2.377 0.327", "O -2.892 -1.202 -2.003", "H 0.754 0.492 2.619", "H 2.050 1.503 2.521", "H 2.203 1.014 -2.150", "H 0.733 1.728 -2.279", "H 2.697 -0.374 1.191", "H 0.773 -3.226 0.557", "H -0.982 1.241 -0.799", "H -2.652 1.256 3.096", "H -0.687 -1.558 1.493", "H -3.054 -0.439 -0.506", "H 0.025 -2.007 -1.377", "H 0.824 0.090 -2.082", "H 0.102 -2.189 -2.925", "H 0.531 2.113 2.443", "H 2.047 3.094 -0.687", "H -1.926 -1.370 -2.143", "H 1.097 -1.692 0.377", "H -3.304 -2.079 -2.009", "H 2.755 -0.510 -0.452"], "saddle 4": ["N -0.299 -0.355 1.729", "Si -0.352 -1.446 0.088", "N -0.488 -2.590 -1.519", "N 0.325 -2.757 0.943", "N 0.674 -0.262 -0.761", "Si -0.032 1.266 -1.314", "O -0.518 2.084 -0.039", "O 1.127 2.097 -2.143", "O -1.215 0.951 -2.433", "O 2.623 0.631 0.789", "O -2.973 1.299 0.717", "O -1.981 -1.155 -0.102", "O 1.430 2.628 1.501", "H -1.005 -0.641 2.413", "H -0.474 0.633 1.500", "H 0.404 -2.993 -1.825", "H -1.127 -3.378 -1.368", "H 0.508 -3.671 0.537", "H 0.594 -2.720 1.921", "H 1.198 -0.703 -1.523", "H 0.596 2.514 0.890", "H 1.437 1.743 -2.990", "H -1.915 0.340 -2.154", "H 3.403 0.842 0.248", "H 1.898 0.210 0.150", "H -0.864 -2.066 -2.315", "H -3.094 1.485 1.660", "H -2.104 1.726 0.473", "H -2.402 -0.378 0.333", "H 0.606 -0.389 2.209", "H 1.868 3.451 1.231", "H 2.151 1.605 1.153"], "intermediate 4": ["N -0.184 -0.341 1.670", "Si -0.381 -1.480 0.102", "N -0.550 -2.567 -1.514", "N 0.305 -2.789 0.931", "N 0.726 -0.303 -0.813", "Si -0.051 1.280 -1.383", "O -0.576 2.012 -0.097", "O 1.139 2.089 -2.163", "O -1.129 0.809 -2.528", "O 2.692 0.596 1.044", "O -2.976 1.259 0.799", "O -1.968 -1.088 -0.091", "O 1.318 2.907 1.562", "H -0.835 -0.606 2.416", "H -0.381 0.641 1.425", "H 0.321 -3.016 -1.821", "H -1.229 -3.322 -1.367", "H 0.445 -3.711 0.529", "H 0.599 -2.752 1.903", "H 1.178 -0.761 -1.615", "H 0.583 2.666 0.930", "H 1.446 1.779 -3.029", "H -1.922 0.333 -2.236", "H 3.572 0.757 0.672", "H 1.526 -0.032 -0.190", "H -0.903 -2.027 -2.312", "H -3.030 1.436 1.750", "H -2.126 1.688 0.496", "H -2.387 -0.321 0.378", "H 0.758 -0.361 2.076", "H 1.693 3.732 1.218", "H 2.327 1.492 1.258"], "saddle 5": ["N 0.959 0.486 -1.250", "Si 0.574 -1.275 -1.278", "N 1.712 -1.535 -2.878", "N -0.755 -1.894 -2.137", "N -0.520 -1.023 0.325", "Si 0.316 -0.374 1.794", "O 1.162 -1.620 2.434", "O -0.769 0.017 2.939", "O 1.165 0.861 1.212", "O -2.052 2.280 2.196", "O 0.333 3.409 1.621", "O 1.638 -2.149 -0.334", "O -2.496 1.028 -0.244", "H 1.758 0.784 -1.816", "H 1.156 0.787 0.020", "H 1.356 -1.019 -3.692", "H 1.768 -2.519 -3.164", "H -0.717 -2.214 -3.101", "H -1.684 -1.995 -1.741", "H -0.972 -1.917 0.549", "H 1.665 -2.111 1.758", "H -2.475 1.527 0.604", "H 0.720 2.502 1.504", "H -2.672 2.789 2.740", "H -1.303 -0.377 0.084", "H 2.680 -1.221 -2.744", "H -1.256 2.857 2.052", "H 0.818 3.801 2.362", "H 2.443 -2.520 -0.721", "H 0.165 1.064 -1.543", "H -3.413 0.732 -0.339", "H -1.304 0.839 2.786"], "intermediate 5": ["N 0.396 -1.912 0.295", "Si 1.490 -0.564 0.070", "N 3.048 -0.481 0.769", "N 2.209 -1.390 -1.553", "N 0.711 0.348 1.719", "Si -0.905 1.140 1.744", "O -1.169 1.739 3.237", "O -2.092 0.074 1.526", "O -0.737 2.276 0.599", "O -2.397 2.577 -1.380", "O 0.955 0.675 -0.916", "O -2.123 -1.403 -0.685", "O -1.292 0.401 -2.613", "H 0.093 -2.106 1.250", "H -1.200 -1.707 -0.432", "H 3.873 -0.883 0.333", "H 1.399 1.073 1.961", "H 2.884 -0.774 -2.018", "H 2.688 -2.281 -1.389", "H 0.780 -0.321 2.497", "H -0.638 2.480 3.565", "H -0.417 0.485 -2.177", "H 0.504 1.431 -0.489", "H -2.082 1.797 -1.910", "H 3.238 -0.180 1.720", "H -3.326 2.389 -1.172", "H 0.687 -2.800 -0.114", "H -2.200 -0.453 0.687", "H -1.723 -0.304 -2.080", "H -2.682 -2.194 -0.697", "H -1.445 2.441 -0.105", "H 1.472 -1.574 -2.242"], "saddle 6": ["N 0.518 -2.004 0.244", "Si 1.613 -0.735 -0.160", "N 3.077 -0.627 0.690", "N 2.265 -1.463 -1.763", "N 0.552 0.339 2.020", "Si -0.951 1.189 1.827", "O -1.444 2.024 3.152", "O -2.188 0.170 1.571", "O -0.614 2.179 0.564", "O -2.321 2.670 -1.379", "O 0.987 0.585 -0.901", "O -2.068 -1.418 -0.599", "O -1.341 0.399 -2.566", "H 0.260 -2.094 1.226", "H -1.149 -1.744 -0.385", "H 3.891 -0.205 0.244", "H 1.338 0.955 2.244", "H 2.955 -0.846 -2.213", "H 2.731 -2.370 -1.633", "H 0.537 -0.390 2.738", "H -0.873 2.725 3.498", "H -0.441 0.482 -2.188", "H 0.491 1.264 -0.378", "H -2.065 1.856 -1.886", "H 3.100 -0.478 1.695", "H -3.258 2.553 -1.160", "H 0.783 -2.931 -0.097", "H -2.200 -0.419 0.771", "H -1.740 -0.298 -1.999", "H -2.637 -2.203 -0.628", "H -1.328 2.442 -0.091", "H 1.521 -1.606 -2.458"], "the products' complex": ["N -0.237 1.919 -0.016", "Si -1.441 0.511 0.647", "N -1.639 1.608 2.296", "N -2.920 1.650 -0.054", "N 2.544 0.836 -0.594", "Si 2.219 -0.693 -1.300", "O 3.411 -1.336 -2.238", "O 0.975 -0.570 -2.351", "O 1.870 -1.638 -0.006", "O -2.714 -0.545 1.160", "O 1.618 -4.303 -0.302", "O -1.234 -0.204 -0.933", "O -0.164 -0.281 1.472", "H -0.166 2.753 0.574", "H -0.499 2.253 -0.949", "H -1.881 2.597 2.174", "H -2.367 1.203 2.891", "H -3.128 1.382 -1.020", "H -3.782 1.497 0.479", "H 3.101 0.859 0.261", "H 4.304 -1.389 -1.865", "H 0.101 -0.399 -1.895", "H 1.779 -2.619 -0.133", "H 1.470 -4.558 -1.226", "H 2.840 1.593 -1.211", "H -0.772 1.583 2.841", "H -2.756 2.662 -0.063", "H 2.434 -4.765 -0.050", "H -1.764 -1.007 -1.032", "H 0.732 1.552 -0.112", "H 0.431 -0.832 0.930", "H -2.365 -1.320 1.621"]}, "run_times": ["search by a learned potential (OrbMol-v2) plus a model of solvation (32 atoms): 686 s on 32 vCPUs (Intel Xeon).", "convergence of saddles, with the descents to their ends, by B3LYP-D4 in C-PCM water, in PySCF, 13 runs (32 atoms): 350 to 1,241 s each on 16 vCPUs (AMD EPYC, Intel Xeon).", "relaxation of the lowest candidates by B3LYP-D4 in C-PCM water, in PySCF, 8 runs (32 atoms): 148 to 770 s each on 16 vCPUs (AMD EPYC, Intel Xeon).", "vibrations by B3LYP-D4 in C-PCM water, in PySCF, 13 runs (32 atoms): 680 to 1,069 s each on 32 vCPUs (AMD EPYC, Intel Xeon).", "def2-TZVPD single points in PySCF, in four functionals in SMD water, and in ωB97M-V also in C-PCM and a vacuum, 16 runs (32 atoms): 574 to 1,480 s each on 8 vCPUs (AMD EPYC, Intel Xeon).", "search by a learned potential (OrbMol-v2) plus a model of solvation, 3 runs (12 to 19 atoms): 99 to 310 s each on 16 vCPUs (AMD EPYC, Intel Xeon).", "relaxation of the lowest candidates by B3LYP-D4 in C-PCM water, in PySCF (19 atoms): 229 s on 8 vCPUs (Intel Xeon).", "vibrations by B3LYP-D4 in C-PCM water, in PySCF (19 atoms): 311 s on 16 vCPUs (AMD EPYC).", "relaxation of the lowest candidates by B3LYP-D4 in C-PCM water, in PySCF, 4 runs (3 to 13 atoms): 17 to 146 s each on 4 vCPUs (AMD EPYC).", "vibrations by B3LYP-D4 in C-PCM water, in PySCF, 4 runs (3 to 13 atoms): 7 to 191 s each on 4 vCPUs (AMD EPYC, Intel Xeon).", "search by a learned potential (OrbMol-v2) plus a model of solvation, 2 runs (3 to 10 atoms): 10 to 237 s each on 4 vCPUs (AMD EPYC).", "def2-TZVPD single points in PySCF, in four functionals in SMD water, and in ωB97M-V also in C-PCM and a vacuum, 5 runs (3 to 19 atoms): 18 to 401 s each on 4 vCPUs (AMD EPYC)."]}